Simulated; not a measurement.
{"formula": "Ag3CuS2", "space_group": "I4_1/amd", "property": "the gap and the moments in a hybrid functional", "method": {"name": "a hybrid functional, starting from the crystal as relaxed in r²SCAN", "program": "dft", "settings": {"hybrid": "r2SCAN0"}, "run_in": "r²SCAN0", "as_run": ["The DFT code calculated the crystal as relaxed in r²SCAN, with no atom moved, in r²SCAN0, which has 25% exact exchange at every range, with the rest of exchange and correlation from r²SCAN."], "in_general": "Bands and any moments are made self-consistent in the hybrid from the ground state's magnetic order, with atoms held and without spin–orbit coupling. The less a crystal screens, the more exact exchange it needs. In our tests against 125 nonmagnetic solids' measured gaps, HSE06 was mostly nearer where PBE0 gave under 5 eV, which averaged 0.5 too wide. PBE0 was nearer above. Beyond 6.5 eV both fell short. The DFT code gives the levels and the moments, and our own scripts find the band edges among them."}, "notes": ["The DFT code calculated the crystal as relaxed in r²SCAN, with no atom moved, in r²SCAN0, which has 25% exact exchange at every range, with the rest of exchange and correlation from r²SCAN."], "values": {"band_gap_by_r²SCAN0_in_eV": 1.89}, "structure": {"origin_choice": 2, "cell": {"a": 8.537, "c": 12.064}, "sites": [["Ag", "8c", 0, 0, 0], ["Ag", "16g", 0.3153, 0.5653, 0.875], ["Cu", "8e", 0, 0.25, 0.2245], ["S", "16h", 0, -0.0023, 0.2131]], "relaxed_in": "r²SCAN", "starting_structure": "a measured one from the Crystallography Open Database"}, "notes_on_the_results": {"notes": ["Band gap (r²SCAN0): 1.89 eV, direct, at Γ. r²SCAN's own gap is 0.47 eV, and direct."]}, "run_times": {"this_calculation": ["r²SCAN0 single point (24 atoms, 75 k-points): 1.8 min on 16 vCPUs (AMD EPYC).", "r²SCAN0 single point with band energies (24 atoms, 75 k-points, bands at 4 k-points): 68 s on 32 vCPUs (AMD EPYC).", "Together these used 65 vCPU-minutes."]}}